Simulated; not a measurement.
{"formula": "MoSi2", "space_group": "I4/mmm", "property": "the elastic constants, and the bulk, shear and Young's moduli", "method": {"name": "small strains, starting from the crystal as relaxed in r²SCAN+rVV10", "program": "our DFT code", "run_in": "r²SCAN+rVV10", "as_run": ["Our DFT code strained the relaxed crystal, in r²SCAN+rVV10."], "in_general": "The cell is strained slightly along each independent direction, its atoms are relaxed, and the elastic constants are read from the stresses, in the ground state's own method and magnetic order. The moduli are Hill's means for a dense polycrystal at 0 K. They say how a perfect crystal gives at first, and nothing of when it yields or breaks. Our DFT code, VASP or ABINIT gives the forces and stresses, and our own scripts fit the constants to them. Outside our DFT code they also relax the atoms, and they correct VASP's stress for its cutoff."}, "notes": ["Our DFT code strained the relaxed crystal, in r²SCAN+rVV10."], "values": {"bulk_modulus_in_GPa": 223, "shear_modulus_in_GPa": 199, "Young's_modulus_in_GPa": 460}, "structure": {"cell": {"a": 3.196, "c": 7.81}, "sites": [["Mo", "2a", 0, 0, 0], ["Si", "4e", 0, 0, 0.3352]], "relaxed_in": "r²SCAN+rVV10", "starting_structure": "a measured one from the Crystallography Open Database"}, "notes_on_the_results": {"notes": ["Elastic constants in GPa (atoms relaxed under strains of about 2%, x along a and y in the plane of a and b): C₁₁ = 425, C₁₂ = 118, C₁₃ = 95.3, C₃₃ = 548, C₄₄ = 216, C₆₆ = 208.", "A polycrystal, by Hill's mean: bulk modulus 223 GPa, shear modulus 199 GPa, Young's modulus 460 GPa, Poisson's ratio 0.16."]}, "run_times": {"this_calculation": ["Our DFT code, r²SCAN+rVV10 relaxation in a fixed cell for the elastic constants, 4 runs (3 atoms, 23×23×23 k-mesh, 3 steps): 16 to 43 s each on 16 vCPUs (AMD EPYC), summing to 1.9 min."]}}